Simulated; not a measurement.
{"formula": "FrCoF6", "space_group": "P-1", "property": "magnetic ground state among collinear orders", "method": {"name": "r²SCAN+U (U = 2.3 eV on Co)", "program": "dft", "known_error": "On oxides and halides with a U in our tests, it told rightly whether a magnet has a net moment or is an antiferromagnet in 158 of 184, missed measured ordered moments by 0.3 μB on average, and gave an order to 10 of 11 that really have none."}, "notes": ["The moments are spins alone, and a site's is that within a sphere whose radius is about 0.4 of its atom's shortest bond.", "A label such as F1 counts that element's sites, in the structure's order.", "The values with spin–orbit coupling rest on a further run, with no atom moved and the spins started along c. All the others leave it out.", "Nearly all the compounds of Fr from which the hull is built are copies of like elements' compounds, so a missing competing phase is likelier than usual.", "In our tests on five chlorides and bromides, the gap in r²SCAN with a U was up to 1.5 eV too narrow. We have tested no fluoride, whose gap may be several eV too narrow.", "With a U, an order of the d orbitals can distort a crystal far more than it really does."], "caution": "Some of these results are doubtful; see the notes after them.", "structure": {"cell": {"a": 5.024, "b": 5.115, "c": 5.428, "alpha": 92.53, "beta": 94.62, "gamma": 100.78}, "sites": [["Fr", "1a", 0, 0, 0], ["Co", "1h", 0.5, 0.5, 0.5], ["F", "2i", 0.1821, 0.305, 0.5356], ["F", "2i", 0.3667, 0.6085, 0.22], ["F", "2i", 0.41, 0.7654, 0.6652]], "relaxed_in": "r²SCAN+U (U = 2.3 eV on Co)", "starting_structure": "a guess, made by putting other elements into another crystal's structure, with its cell estimated from like compounds, by learned potentials and a fit to DFT's volumes"}, "values": {"magnetic_order": "antiferromagnetic", "kind_of_order_is_decided_in_this_method": false, "net_moment_μB_per_formula_unit": 0.0, "site_moments_μB": {"Co": [1.56, -1.56], "F1": [0.05, -0.05], "F3": [0.06, -0.06]}, "with_spin_orbit": {"sizes_of_spin_moments_μB": {"Co": 1.55}}, "without_it_on_the_same_k_points": {"sizes_of_spin_moments_μB": {"Co": 1.56}}, "list_of_orders": [{"order": "the ground state's order (spins opposed in all of the Co–Co pairs at 5.02 Å, none at 5.12 Å and all at 5.43 Å)", "energy_meV_per_magnetic_atom": -0.4}, {"order": "spins opposed in all of the Co–Co pairs at 5.02 Å, none at 5.12 Å and none at 5.43 Å", "energy_meV_per_magnetic_atom": -0.4}, {"order": "spins opposed in all of the Co–Co pairs at 5.02 Å, all at 5.12 Å and all at 5.43 Å", "energy_meV_per_magnetic_atom": -0.3}, {"order": "spins opposed in none of the Co–Co pairs at 5.02 Å, none at 5.12 Å and all at 5.43 Å", "energy_meV_per_magnetic_atom": -0.2}, {"order": "parallel spins", "energy_meV_per_magnetic_atom": 0}]}, "ground_state": {"method": "r²SCAN+U", "program": "dft", "energy_above_hull_meV_per_atom": 0}, "notes_on_the_results": {"notes": ["By their coarse meshes of k-points, the list's energies can be several meV off.", "The lowest orders that were compared lie within 1 meV per magnetic atom of each other, so in this method the crystal would order only below about 10 K, if at all, unless other pairs of spins couple more strongly.", "The crystal's relaxation began in space group R-3m with 8 atoms in the primitive cell, and didn't keep that symmetry.", "The magnetic order is undecided, since the lowest states are too close to rank with confidence. One of them has a net moment of 2.0 μB per formula unit, and the values are for another. Spins are opposed in all of the Co–Co pairs at 5.02 Å and in none at 5.12 Å. The spins form alternating (1 0 −1) layers, 3.8 Å apart.", "This is the lowest state found from 17 collinear starts. The list's distances and energies, per Co, are from rougher runs with fewer k-points, on the structure relaxed from parallel spins. With the full k-points, and relaxed only where that promised a gain, this state lies 0.4 meV per Co below parallel spins. Relaxing this order promised next to no gain, so its structure is the one to which the parallel start relaxed. In the rougher runs, an opposed order at −0.3 meV per Co has a gap in r²SCAN+U that is 0.16 eV wider than parallel spins'. The list leaves out further states, from −0.1 up.", "The electrons with a U may settle in several states, and this is the lowest that a search found in this cell. The orbitals with a U have less symmetry than the starting structure, and the atoms were free to follow. A run that starts from free atoms' orbitals, with high parallel spins, ends instead in a metal with moments of 2.5 μB. Before DFT's relaxation, which may have begun from a structure that a learned potential had relaxed, that lies 108 meV per atom above the lowest state that a search of the orbitals finds."]}}